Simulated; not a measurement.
{"formula": "Sr2ZnMoO6", "space_group": "Fm-3m", "property": "lattice thermal conductivity", "of": {"temperature_K": 300}, "method": {"name": "harmonic phonons by finite displacements in r²SCAN", "program": "Our DFT code for the forces and phonopy 4.13 for the interpolation, with our own scripts for the force constants and sums", "known_error": "In our tests of r²SCAN, 11 of 136 crystals with a measured structure had an imaginary mode, and in 7 crystals whose lowest mode was at 20i to 73i cm⁻¹, VASP's lay within 9 cm⁻¹ of it."}, "notes": ["The remaining notes are on the crystal's structure and ground state.", "A real form can lie above another if it is made at high pressure or temperature. DFT can also misrank two forms, as r²SCAN puts rutile above anatase, and hcp Co above bcc.", "The gap in r²SCAN is typically 20 to 30% too narrow, by our tests."], "caution": "Some of these results are doubtful; see the notes after them.", "values": {"conductivity_W_per_m_K": null}, "structure": {"cell": {"a": 7.927}, "sites": [["Sr", "8c", 0.25, 0.25, 0.25], ["Zn", "4a", 0, 0, 0], ["Mo", "4b", 0.5, 0.5, 0.5], ["O", "24e", 0.2594, 0, 0]], "relaxed_in": "r²SCAN", "starting_structure": "a calculated one from the Materials Project"}, "ground_state": {"method": "r²SCAN", "program": "our DFT code", "energy_above_hull_meV_per_atom": 13, "magnetic_order": "none"}, "notes_on_the_results": {"notes": ["No conductivity was calculated, since the Boltzmann equation needs every phonon to be real.", "There are imaginary modes at 3 of the 6 wavevectors that were calculated. The lowest calculated mode is 132i cm⁻¹ at Γ. It has 100% of its kinetic energy on O. O moves furthest. So the crystal would distort at 0 K, unless zero-point motion prevents it. Heat can make such a structure stable, which harmonic phonons can't show.", "The remaining notes are on the crystal's structure and ground state.", "Another structure of this formula, a measured one (COD 1563082) in space group I4/m, lies 11 meV per atom below the crystal."]}, "run_times": {"this_property": ["Our DFT code, r²SCAN single point, 5 runs (10 atoms, 256 k-points): 11 to 38 s each on 4 vCPUs (AMD EPYC), summing to 2.7 min.", "Our DFT code, r²SCAN single point, 20 runs: from 16 s (20 atoms, 128 k-points) to 56 s (40 atoms, 64 k-points) on 16 vCPUs, summing to 11 min.", "Our DFT code, r²SCAN DFPT permittivity and Born charges with their ground state (10 atoms, 5×5×5 k-mesh, further k-points of its own for the field's response): 17 s on 4 vCPUs (AMD EPYC).", "phonopy, phonon spectrum and thermal properties from given force constants (10 atoms): 2 s on 4 vCPUs (Intel Xeon).", "phonopy, phonon density of states from given force constants (10 atoms): 2 s on 4 vCPUs (Intel Xeon).", "Together these used 3.1 vCPU-hours."]}}